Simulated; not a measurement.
{"formula": "Ca3Ge3V2O12", "space_group": "P-1", "property": "orbital make-up of the electronic states", "method": {"name": "r²SCAN+U (U = 1 eV on V), with Löwdin's projections of the states", "program": "our DFT code", "known_error": "In our tests on eleven compounds of Cr to Ni, VASP's U, which acts on other orbitals than our DFT code's, gave the d states 1 to 9 points more of the valence edge, in one made the lowest empty state another band's, and moved the d states' centre up by up to 0.4 eV and the anion's p down by up to 0.6 in the five where those were compared, while another choice of orbitals often changes a share by 10 to 60% of itself."}, "notes": ["Our DFT code projects the states on free atoms' orbitals, made orthogonal by Löwdin's method, and our own script averages over energy, so counts and shares are approximate.", "A shell's centre is the mean energy of the middle 80% of its filled states, over all its element's atoms, and its marks are the means around their 10% and 90% points. Its count includes its share of the bonds, so a formally empty shell has one too.", "What a shell has below the lowest energy that is counted, as in the 2s bands of N, O and F, is left out, so its count can be short.", "Energies are from the valence-band top, and states are counted down to −12 eV, or −17 for Ge 4s. A shell may have gaps between its marks, so its centre is a mean and needn't be a level. Weight in a distant band can pull a mark far out, and the centre too.", "The U lowers the filled states of the shell that it acts on and raises the empty ones, so these figures depend on its size.", "The shares of the highest filled and the lowest empty state are means over any states that are degenerate with them. Those within 0.3 eV can differ, since a flatter band nearby can outweigh that state.", "The rest of the states lies in shells that aren't named, such as most elements' outer s, or in no orbital, as between the atoms. Most metals' empty p shells aren't projected on, so their neighbours' counts and shares take in part of that weight.", "The empty d shell of Ca is projected on for the shares, and not for the counts.", "The d shell of Ca is wide enough to take in part of the neighbours' states, so its weight in the filled states can be too high.", "The remaining notes are on the crystal's structure and ground state.", "In our tests on oxides, the gap in r²SCAN with a U missed measured ones by 0.5 eV on average, and was about as often too wide as too narrow.", "r²SCAN+U can choose the wrong magnetic order, or give one to a crystal that really has none.", "With a U, an order of the d orbitals can distort a crystal far more than it really does."], "caution": "The crystal's structure or ground state is in some doubt; see the notes after the results.", "structure": {"cell": {"a": 10.672, "b": 10.686, "c": 10.694, "alpha": 109.36, "beta": 109.54, "gamma": 109.45}, "sites": [["Ca", "2i", 0.1238, 0.2473, 0.3736], ["Ca", "2i", 0.1237, 0.375, 0.7495], ["Ca", "2i", 0.2503, 0.8739, 0.6253], ["Ca", "2i", 0.2514, 0.3759, 0.1256], ["Ca", "2i", 0.3754, 0.75, 0.1255], ["Ca", "2i", 0.3762, 0.126, 0.2513], ["Ge", "2i", 0.1247, 0.7498, 0.8753], ["Ge", "2i", 0.125, 0.8757, 0.251], ["Ge", "2i", 0.2503, 0.1247, 0.8753], ["Ge", "2i", 0.2498, 0.6252, 0.3752], ["Ge", "2i", 0.3751, 0.6248, 0.7496], ["Ge", "2i", 0.3757, 0.2502, 0.625], ["V", "1a", 0, 0, 0], ["V", "1b", 0, 0, 0.5], ["V", "1c", 0, 0.5, 0], ["V", "1d", 0.5, 0, 0], ["V", "1e", 0.5, 0.5, 0], ["V", "1f", 0.5, 0, 0.5], ["V", "1g", 0, 0.5, 0.5], ["V", "1h", 0.5, 0.5, 0.5], ["O", "2i", 0.0166, 0.2019, 0.1178], ["O", "2i", 0.0176, 0.3117, 0.8977], ["O", "2i", 0.0835, 0.701, 0.6858], ["O", "2i", 0.0847, 0.8834, 0.4003], ["O", "2i", 0.1002, 0.6191, 0.413], ["O", "2i", 0.1022, 0.9819, 0.688], ["O", "2i", 0.1183, 0.6016, 0.9168], ["O", "2i", 0.1206, 0.019, 0.2063], ["O", "2i", 0.1855, 0.4828, 0.6009], ["O", "2i", 0.1861, 0.2026, 0.5846], ["O", "2i", 0.2021, 0.1177, 0.0167], ["O", "2i", 0.202, 0.5839, 0.1855], ["O", "2i", 0.2966, 0.4826, 0.3816], ["O", "2i", 0.2985, 0.3141, 0.9159], ["O", "2i", 0.314, 0.8989, 0.0166], ["O", "2i", 0.3144, 0.9145, 0.2979], ["O", "2i", 0.3813, 0.5837, 0.8984], ["O", "2i", 0.3822, 0.2985, 0.4835], ["O", "2i", 0.4004, 0.0854, 0.8833], ["O", "2i", 0.3997, 0.8121, 0.5178], ["O", "2i", 0.4128, 0.8122, 0.795], ["O", "2i", 0.4146, 0.1001, 0.6168], ["O", "2i", 0.4816, 0.3811, 0.2944], ["O", "2i", 0.4818, 0.6022, 0.1873]], "relaxed_in": "r²SCAN+U (U = 1 eV on V)", "starting_structure": "a calculated one from the Materials Project"}, "values": {"filled_shells": {"Ge 4s": {"electrons_per_atom": 0.5, "centre_eV": -8.66, "lower_mark_eV": -9.0, "upper_mark_eV": -7.6}, "Ge 4p": {"electrons_per_atom": 1.0, "centre_eV": -5.81, "lower_mark_eV": -6.5, "upper_mark_eV": -4.2}, "V 3d": {"electrons_per_atom": 3.1, "centre_eV": -2.23, "lower_mark_eV": -5.9, "upper_mark_eV": -0.1}, "O 2p": {"electrons_per_atom": 5.1, "centre_eV": -4.07, "lower_mark_eV": -6.7, "upper_mark_eV": -2.6}}, "shares_within_0.3_eV_of_the_valence_band_top_percent": {"V 3d": 76, "O 2p": 20, "Ge 4p": 1, "Ca 3d": 1, "the rest": 2}, "shares_within_0.3_eV_of_the_conduction_band_bottom_percent": {"V 3d": 86, "O 2p": 10, "Ge 4p": 1, "Ge 4s": 1, "Ca 3d": 1, "the rest": 2}, "shares_of_the_highest_filled_state_percent": {"V 3d": 73, "O 2p": 24, "Ge 4p": 1, "the rest": 1}, "shares_of_the_lowest_empty_state_percent": {"V 3d": 87, "O 2p": 8, "Ge 4p": 1, "Ca 3d": 1, "Ge 4s": 1, "the rest": 2}}, "ground_state": {"method": "r²SCAN+U", "program": "our DFT code", "energy_above_hull_meV_per_atom": 0, "magnetic_order": "ferrimagnetic"}, "notes_on_the_results": {"notes": ["The remaining notes are on the crystal's structure and ground state.", "The crystal's structure is within 0.1 Å of space group Ia-3d.", "The crystal's relaxation began in space group Ia-3d with 80 atoms in the primitive cell, and didn't keep that symmetry.", "Its opposed V moments are equal, as in an antiferromagnet, and it counts as ferrimagnetic only because no symmetry relates their sites.", "The electrons with a U may settle in several states, and this is the lowest that a search found in this cell."]}, "run_times": {"this_property": ["Our DFT code, r²SCAN+U single point with density of states, 2 runs (80 atoms, 3×3×3 k-mesh, 7×7×7 k-mesh for the density of states, spin-polarised): 60 to 77 min each on 16 vCPUs (Intel Xeon).", "Of these, the runs added for the analysis of the shells (methods run: r²SCAN+U) used 21 vCPU-hours.", "Of these, the runs added for the analysis of the band edges (methods run: r²SCAN+U) used 16 vCPU-hours.", "A calculation may also rest on runs that weren't added for it."]}}